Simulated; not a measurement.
{"formula": "Ti4MnBe3", "space_group": "P4/mmm", "property": "Bader charges", "method": {"name": "r²SCAN, with Bader's analysis of the density", "program": "our DFT code", "known_error": "In our tests on over 100 crystals, our DFT code's and VASP's mean charges of an element differed by 0.01 e in the median, and by about 0.3 e at most, in perchlorates, where our DFT code's match a calculation with all the electrons."}, "notes": ["Sites are numbered by element in the order of the structure's list, and are given only where an element's atoms differ by 0.05 e or more.", "A Bader charge is not an oxidation state: in a salt it's usually smaller, and in an alloy it also counts how the atoms share the space.", "Our own script averages the atoms' charges, and gives any maximum of the density on a bond between two like atoms of a non-metal or metalloid to those atoms.", "Electrons between the atoms, as in an electride, count as an atom's unless the density has a maximum there."], "values": {"mean_charges_e": {"Ti": 1.04, "Mn": -1.45, "Be": -0.9}, "charges_of_unlike_sites_e": {"Ti1": 1.11, "Ti2": 0.96, "Be1": -0.96, "Be2": -0.87}, "mean_basin_volumes_Å3": {"Ti": 11.3, "Mn": 16.9, "Be": 13.4}}, "structure": {"cell": {"a": 2.968, "c": 11.602}, "sites": [["Ti", "2g", 0, 0, 0.1218], ["Ti", "2g", 0, 0, 0.3744], ["Mn", "1c", 0.5, 0.5, 0], ["Be", "1d", 0.5, 0.5, 0.5], ["Be", "2h", 0.5, 0.5, 0.2494]], "relaxed_in": "r²SCAN", "starting_structure": "a calculated one from the Alexandria database"}, "ground_state": {"method": "r²SCAN", "program": "our DFT code", "energy_above_hull_meV_per_atom": 12, "magnetic_order": "none"}, "run_times": {"this_property": ["Our DFT code, r²SCAN single point with Bader charges (8 atoms, 864 k-points): 42 s on 4 vCPUs (Intel Xeon)."]}}